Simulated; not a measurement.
{"formula": "CaPdPtIn5", "space_group": "Imm2", "property": "Bader charges", "method": {"name": "r²SCAN, with Bader's analysis of the density", "program": "our DFT code", "known_error": "In our tests on over 100 crystals, our DFT code's and VASP's mean charges of an element differed by 0.01 e in the median, and by about 0.3 e at most, in perchlorates, where our DFT code's match a calculation with all the electrons."}, "notes": ["A Bader charge is not an oxidation state: in a salt it's usually smaller, and in an alloy it also counts how the atoms share the space.", "Our own script averages the atoms' charges, and gives any maximum of the density on a bond between two like atoms of a non-metal or metalloid to those atoms.", "Electrons between the atoms, as in an electride, count as an atom's unless the density has a maximum there.", "The values leave out spin–orbit coupling."], "structure": {"cell": {"a": 4.252, "b": 8.154, "c": 10.588}, "sites": [["Ca", "2a", 0, 0, 0], ["Pd", "2b", 0, 0.5, 0.239], ["Pt", "2b", 0, 0.5, 0.7382], ["In", "2b", 0, 0.5, 0.99], ["In", "4d", 0, 0.197, 0.3381], ["In", "4d", 0, 0.195, 0.6404]], "relaxed_in": "r²SCAN", "starting_structure": "a calculated one from the Open Quantum Materials Database"}, "values": {"mean_charges_e": {"Ca": 1.46, "Pd": -1.03, "Pt": -1.47, "In": 0.21}, "mean_basin_volumes_Å3": {"Ca": 16.4, "Pd": 24.8, "Pt": 27.6, "In": 23.0}}, "ground_state": {"method": "r²SCAN", "program": "our DFT code", "energy_above_hull_meV_per_atom": 74, "magnetic_order": "none"}, "run_times": {"this_property": ["Our DFT code, r²SCAN single point with Bader charges (8 atoms, 540 k-points): 80 s on 4 vCPUs (Intel Xeon)."]}}